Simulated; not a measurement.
{"property": "capture of carriers at a defect's level", "host": "silicon", "formula": "Si", "space_group": "Fd-3m", "defect": "In on a site of Si next to Pt on a site of Si", "symbol": "In_Si–Pt_Si", "level": "(0/-1)", "series": ["Capture at the levels of In_Si–Pt_Si in silicon", "Capture at the (0/-1) level of In_Si in silicon, alone and with a neighbouring defect", "Capture at the (0/-1) level of Pt_Si in silicon, alone and with a neighbouring defect"], "method": "Every value is calculated by DFT, and not measured, in our plane-wave PAW DFT code. Each is under its method's name: the screened hybrid HSE06; DD-r²SCAN, which is r²SCAN with a share of 1/ε∞ = 0.089 of unscreened exact exchange; the middle-range hybrid HISS; or plain r²SCAN, whose gap is too narrow. The cell has 216 sites, on r²SCAN's lattice, with a shifted 2×2×2 k-mesh and smooth cutoffs centred on 330 eV (HSE06 and HISS) and 570 eV (DD-r²SCAN and r²SCAN). Each charge's start came from a search of many sites, shapes and spins in r²SCAN and HSE06, on an earlier build. HSE06 relaxed those starts. To find two states that a downhill path joins, one charge's structure is then given the other charge and relaxed. Each method relaxed both states at those spins, and followed each along the line through the minima, with closed shells kept unpolarised. Lower electronic states were searched for at both minima's structures, and not at the other points. The points take a looser SCF tolerance than the default, which moved a test's energy by under 0.2 meV. Where the carrier leaves its orbital on the defect, the difference of the two curves is extended as a straight line. Levels have Kumagai and Oba's correction (Phys. Rev. B 89, 195205), and count from that method's own band edges. Cross-sections follow Alkauskas, Yan and Van de Walle (Phys. Rev. B 90, 075202), on each method's anharmonic curves. All take HSE06's electron–phonon coupling with the bands within 26 meV of the edge, uncorrected for the cell's charge, and a point charge's Sommerfeld factor at HSE06's harmonic mean mass. That analysis is by our own code. There is no spin–orbit coupling, dispersion term, vibrational entropy or narrowing of the gap by vibrations.", "lab_check": {"result": "This kind missed most of the marks that were set before it was compared with measurements. Only its levels passed. The figures are HSE06's, mostly for Si, Ge and GaN, and no gate oxide or silicon nitride was checked.", "levels": "Passed in HSE06 and DD-r²SCAN, and missed in the other two. 55 of 57 were found, and missed by 0.13 eV on average (10% of the gap), and by up to 0.67. DD-r²SCAN's missed by 0.13, HISS's by 0.18 and r²SCAN's by 0.28. Differences within a host missed by 0.14 eV, which is 90% of their mean size, though those over 0.2 eV had the right sign in 93% of pairs. The only three in oxides (Ga₂O₃ and ZnO) were all about 0.4 eV too shallow (34 to 71% of their depth). HSE06's gaps of GaN and AlN are 8% too narrow, and the other hybrids' 5 to 16% too wide. Oxides' gaps may be further off.", "relaxation_energies": "Missed. 20 were too large by 0.17 eV on average (53% of the measured mean), as an offset and not a factor, and the other hybrids' were larger still. In GaN about 0.07 eV of that comes from how the measured ones are defined. Changes within a host were good to 28%, and those over 0.1 eV had the right sign in 96% of pairs. Ten phonon energies were 37% too low, largely as they leave out the ions beyond the cell.", "light": "Missed. All 16 energies were too low, by 0.45 eV on average (17%; DD-r²SCAN's missed by 12% and HISS's by 11%) and by up to 1.3 in ZnO, though changes over 0.2 eV within a host all had the right sign. Ten widths in GaN were within 11% on average, but their order was unreliable.", "cross_sections": "Missed badly. 30 of 44 got a value. The 16 that release under three times their relaxation energy were off by a median factor of 10, and by up to 10⁵. The other 14 were off by a median factor of about 6,000, and by up to 10¹⁰ or more, nearly all too low, as were all 7 at attractive centres.", "barriers": "Missed. The cross-sections' own had a value for only 11, which missed by 0.02 eV on average, or as much as their size. Of the 16 classical barriers on the curves, 8 were under 0.1 eV, and the rest were 0.12 to 2.3 eV. So a high barrier or a small cross-section here doesn't show that the real capture is slow."}, "known_error": "A random sample, of 69 levels of 25 defects, was repeated in HSE06 in a cell about twice as large, at one k-point. In gaps over 2 eV the levels moved by 0.3% of the gap on average, the relaxation energies by 1.5% of their mean and the barriers by 5% of theirs. In narrower gaps those were 1.3%, 7% and 27%, the last mostly in a few cases. Cross-sections typically moved under twofold, but at worst by over 10⁵ (in Ge). By the later, fuller set of those repeats, about one in nine distances between the minima, and one in seven Huang–Rhys factors, moved by 10% or more. Searching 26 crossings in all coordinates changed their barriers by about 20% of their mean, and lowered 5 by over 0.1 eV. In a small cell, VASP's HSE06 repeated 172 sums of the two relaxation energies to 0.3% of their mean in the wider gaps, and to 0.5% in the narrower. In one more it ended in another electronic state, and was 55% higher. A barrier that rests on an extended curve is rough. Searching 61 defects again, with three times the random moves, found a lower state at 7 of their 183 stable charges (4%).", "definitions": "Q is the mass-weighted distance along the straight line from the higher charge's minimum (x = 0) to the lower's (x = 1). A charge's relaxation energy is its energy at the other's structure above its own minimum. Its phonon energy is from the cell's curvature along Q about that minimum, and its Huang–Rhys factor counts the phonons in its relaxation. A barrier on the curves is the least classical energy at which the two states meet, with the carrier at its band's edge. Tunnelling or a crossing off the line can make a real activation energy far lower, and a repulsive centre's field adds to it. Marcus's is (released − λ)²/4λ, for the mean relaxation energy λ, where the two are within twofold. A capture is inverted if it releases more than the final charge's relaxation energy. Light's energies are vertical ones, between the level and that band's edge. They're given where they lie in the gap and both charges keep the carrier on the defect, and don't show that it glows. A width is at half height, for a Gaussian. It takes one vibration along the line for all those in the cell, and so is narrower than they would give wherever soft and stiff ones both take part. A cross-section is for direct capture by many phonons alone, into one final structure, and is the coefficient over √(3kT/m), with the density-of-states mass. It leaves out capture through excited or hydrogen-like states, other vibrations, Auger capture and light, so a real one can be far larger. The carrier is taken to be in its band, though many oxides trap holes by themselves. A host's atom between the sites, with an empty site beside it, has sometimes just swung aside by about 1 Å, with its bonds whole. A small v is a vacancy.", "notes_with_values_in_HSE06_unless_they_name_another_method": ["Some of these results are doubtful; see the notes after them."], "band_gap_eV": {"HSE06": 1.14, "DD-r²SCAN": 1.15, "HISS": 1.42, "r²SCAN": 0.77}, "level_above_valence_band_eV": {"HSE06": 0.69, "DD-r²SCAN": 0.72, "HISS": 0.84, "r²SCAN": 0.56}, "distance_between_the_minima_u½Å": {"HSE06": 2.94, "DD-r²SCAN": 2.85, "HISS": 3.02, "r²SCAN": 2.71}, "longest_move_of_an_atom_Å": {"HSE06": 0.15, "DD-r²SCAN": 0.15, "HISS": 0.16, "r²SCAN": 0.14}, "states": [{"charge": 0, "net_spin_μB": 1, "structure_in_HSE06": "One Pt lies 0.32 Å from a 4-fold site of Si, with 3 Si at 2.33 Å and 1 In at 2.64 Å. One In lies on a 4-fold site of Si, with 3 Si at 2.54 to 2.55 Å and 1 Pt at 2.64 Å. Those two atoms are 2.64 Å apart.", "relaxation_energy_eV": {"HSE06": 0.15, "DD-r²SCAN": 0.15, "HISS": 0.17, "r²SCAN": 0.13}, "phonon_energy_meV": {"HSE06": 13, "DD-r²SCAN": 13, "HISS": 13, "r²SCAN": 12}, "Huang_Rhys_factor": {"HSE06": 11.0, "DD-r²SCAN": 11.0, "HISS": 13.0, "r²SCAN": 10.0}}, {"charge": -1, "net_spin_μB": 0, "structure_in_HSE06": "One Pt lies 0.47 Å from a 4-fold site of Si, with 3 Si at 2.30 to 2.31 Å and 1 In at 2.65 Å. One In lies on a 4-fold site of Si, with 3 Si at 2.54 to 2.56 Å and 1 Pt at 2.65 Å. Those two atoms are 2.65 Å apart.", "relaxation_energy_eV": {"HSE06": 0.17, "DD-r²SCAN": 0.17, "HISS": 0.2, "r²SCAN": 0.14}, "phonon_energy_meV": {"HSE06": 13, "DD-r²SCAN": 13, "HISS": 14, "r²SCAN": 13}, "Huang_Rhys_factor": {"HSE06": 13.0, "DD-r²SCAN": 12.0, "HISS": 14.0, "r²SCAN": 11.0}}], "electron_capture": {"reaction": "In_Si–Pt_Si(0) + e⁻ → In_Si–Pt_Si(-1)", "centre": "neutral", "energy_released_eV": {"HSE06": 0.45, "DD-r²SCAN": 0.43, "HISS": 0.59, "r²SCAN": 0.21}, "barrier_rests_on_an_extended_curve_in": "HSE06 and DD-r²SCAN", "barrier_on_the_curves_eV": {"HSE06": 0.11, "DD-r²SCAN": 0.11, "HISS": "not found, as too few points count", "r²SCAN": "not found, as too few points count"}, "Marcus's_barrier_eV": {"HSE06": 0.13, "DD-r²SCAN": 0.12, "HISS": 0.22, "r²SCAN": 0.01}, "emitted_light_eV": {"HSE06": 0.28, "DD-r²SCAN": 0.27, "HISS": 0.39, "r²SCAN": 0.07}, "its_width_at_0_K_eV": {"HSE06": 0.11, "DD-r²SCAN": 0.1, "HISS": 0.12}, "absorbed_light_that_frees_the_carrier_eV": {"HSE06": 0.6, "DD-r²SCAN": 0.58, "HISS": 0.76, "r²SCAN": 0.34}, "direct_multiphonon_cross_section_at_300_K_cm²": {"HSE06": 4.5e-17, "DD-r²SCAN": 4.6e-17}, "its_range_among_the_hybrids_in_decades": 0.0, "in_HSE06": {"coupling_eV_per_u½Å": 0.0035, "coupling_taken_at": "In_Si–Pt_Si(-1)", "Sommerfeld_factor_at_300_K": 1.0, "coefficient_at_300_K_cm³_per_s": 9.4e-10, "cross_section_cm²": {"150 K": 3e-18, "450 K": 1.1e-16}, "its_activation_energy_near_300_K_eV": 0.07}}, "hole_capture": {"reaction": "In_Si–Pt_Si(-1) + h⁺ → In_Si–Pt_Si(0)", "centre": "attractive", "energy_released_eV": {"HSE06": 0.69, "DD-r²SCAN": 0.72, "HISS": 0.84, "r²SCAN": 0.56}, "barrier_rests_on_an_extended_curve_in": "r²SCAN", "barrier_on_the_curves_eV": {"HSE06": "not found, as the level stops moving", "DD-r²SCAN": "not found, as the level stops moving", "HISS": "not found, as the level stops moving", "r²SCAN": "0.5 to 1.1, by where the extension begins"}, "Marcus's_barrier_eV": {"HSE06": 0.43, "DD-r²SCAN": 0.5, "HISS": 0.57, "r²SCAN": 0.34}, "emitted_light_eV": {"HSE06": 0.54, "DD-r²SCAN": 0.57, "HISS": 0.66, "r²SCAN": 0.43}, "its_width_at_0_K_eV": {"HSE06": 0.09, "DD-r²SCAN": 0.09, "HISS": 0.1, "r²SCAN": 0.09}, "absorbed_light_that_frees_the_carrier_eV": {"HSE06": 0.86, "DD-r²SCAN": 0.88, "HISS": 1.03, "r²SCAN": 0.7}, "no_cross_section": "The curves give none."}, "agreement_between_methods": {"the_level_lies": {"in the gap's upper half": "HSE06, DD-r²SCAN, HISS and r²SCAN"}, "the_electron's_capture_is": {"inverted": "HSE06, DD-r²SCAN, HISS and r²SCAN"}, "the_hole's_capture_is": {"inverted": "HSE06, DD-r²SCAN, HISS and r²SCAN"}, "range_of_λ_among_the_hybrids_as_percent_of_its_mean": 18}, "atoms_in_HSE06": {"orbital_that_takes_the_carrier": "By Löwdin's projections at x = 0.5 and one k-point, which can make like atoms differ, it has 23% on Si3 (mostly p), 19% on Si2 (mostly p) and 10% on Pt1 (mostly d), and 11% on the half of the atoms that is furthest from the defect.", "bonds_and_near_distances_that_change_most_Å_from_0_to_-1": ["Si8–Si2 2.329 → 2.295", "Si7–Si3 2.329 → 2.295", "Si3–Pt1 2.332 → 2.304", "Si2–Pt1 2.330 → 2.304", "Si10–Si8 2.344 → 2.320", "Si9–Si7 2.344 → 2.320"], "columns": "atom | place at x = 0, in Å from the defect's middle | move to x = 1, in Å | moments at x = 0 and 1, in μB", "nearest_atoms": ["Pt1 | 0.81 0.73 0.74 | 0.15 0.02 0.02 | 0.20 0.00", "In1 | -0.81 -0.73 -0.74 | 0.06 0.07 0.07 | 0.02 0.00", "Si1 | -0.77 1.95 1.94 | 0.06 -0.07 -0.06 | 0.03 0.00", "Si2 | 1.88 2.08 -0.83 | -0.07 0.06 -0.05 | 0.13 0.00", "Si3 | 1.89 -0.83 2.08 | -0.09 -0.04 0.06 | 0.13 0.00", "Si4 | -2.25 0.76 -2.20 | 0.02 -0.01 0.02 | 0.03 0.00", "Si5 | -2.25 -2.20 0.75 | 0.02 0.02 -0.01 | 0.03 0.00", "Si6 | 0.69 -2.19 -2.19 | -0.02 0.02 0.02 | 0.00 0.00", "Si7 | 0.52 -2.18 3.40 | -0.01 -0.06 0.06 | 0.04 0.00", "Si8 | 0.52 3.40 -2.19 | 0.00 0.06 -0.06 | 0.04 0.00", "Si9 | 1.92 -3.51 4.73 | 0.00 -0.04 0.03 | 0.03 0.00", "Si10 | 1.92 4.73 -3.51 | 0.00 0.03 -0.04 | 0.03 0.00"]}, "curves_in_HSE06": {"columns": "x | Q in u½Å | the cell's energy in eV above its own minimum, of In_Si–Pt_Si(0) | of In_Si–Pt_Si(-1). Brackets mark a point that the curve leaves out, as one charge's electrons are changing their state there or before it, and a dash one that wasn't obtained.", "points": ["-4.34 | -12.77 | (2.569) | –", "-3.53 | -10.38 | (1.589) | –", "-2.14 | -6.29 | (0.467) | (0.944)", "-0.96 | -2.81 | 0.140 | (0.595)", "0.00 | 0.00 | 0.000 | 0.172", "0.25 | 0.74 | 0.010 | 0.098", "0.50 | 1.47 | 0.039 | 0.044", "0.75 | 2.21 | 0.085 | 0.011", "1.00 | 2.94 | 0.149 | 0.000", "1.89 | 5.56 | 0.506 | 0.149", "2.77 | 8.15 | 1.066 | 0.614", "3.64 | 10.70 | 1.849 | 1.406", "4.55 | 13.40 | (2.940) | 2.592"]}, "host_crystal": {"primitive_cell_Å": ["0.0000 2.7221 -2.7221", "-2.7221 -2.7221 0.0000", "0.0000 2.7221 2.7221"], "supercell_matrix": [[-3, -6, -3], [-3, 0, 3], [-3, 0, -3]], "nearest_image_Å": 16.3, "means_over_directions_in_HSE06": {"optical_permittivity": 11.22, "static_permittivity": 11.2}, "masses_of_one_band_and_valley_in_HSE06": {"electron": {"density_of_states": 0.32, "harmonic_mean": 0.26}, "hole": {"density_of_states": 0.57, "harmonic_mean": 0.22}}}, "notes_on_the_results": {"notes_with_values_in_HSE06_unless_they_name_another_method": ["In HSE06, DD-r²SCAN and HISS the level stops moving along the line before it reaches the valence band. An excited state, which an extended curve may follow, or other motions could still take it there, so this doesn't show that holes are captured slowly."]}, "run_times": ["HSE06 relaxation and search for lower electronic states in our DFT code, 3 runs (216 atoms): 36 to 69 s each on one H100.", "HSE06 in our DFT code: both charges' relaxations, the points of both curves, and the searches for lower electronic states (216 atoms): 411 s on one H100.", "HSE06 relaxation of the perfect supercell, and band edges in the primitive cell, in our DFT code (216 atoms): 14 s on one H100.", "HSE06 electron–phonon couplings with the band edges in our DFT code (216 atoms): 250 s on one H100.", "DD-r²SCAN in our DFT code: both charges' relaxations, the points of both curves, and the searches for lower electronic states (216 atoms): 1,226 s on one H100.", "DD-r²SCAN relaxation of the perfect supercell, and band edges in the primitive cell, in our DFT code (216 atoms): 26 s on one H200.", "HISS in our DFT code: both charges' relaxations, the points of both curves, and the searches for lower electronic states (216 atoms): 457 s on one H100.", "HISS relaxation of the perfect supercell, and band edges in the primitive cell, in our DFT code (216 atoms): 37 s on one H200.", "r²SCAN in our DFT code: both charges' relaxations, the points of both curves, and the searches for lower electronic states (216 atoms): 7,496 s on 32 vCPUs (AMD EPYC 9755).", "r²SCAN relaxation of the perfect supercell, and band edges in the primitive cell, in our DFT code (216 atoms): 57 s on 32 vCPUs (AMD EPYC)."]}